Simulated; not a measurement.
{"material": "amorphous Si₇₀Zr₁₈B₁₂ oxynitride with 68% N", "family": "silicate glasses and oxynitrides", "design": {"base": "Si", "second": "B", "second_percent": 12, "third": "Zr", "third_percent": 18, "fourth": null, "fourth_percent": 0, "nitrogen": 68}, "nominal_atomic_percent": {"B": 4.9, "N": 40.22, "O": 18.93, "Si": 28.6, "Zr": 7.35}, "method": "One cell of this glass, which learned potentials quenched from the melt and DFT then relaxed. One cell's values scatter about the glass's. Springs kept the hot anions from pairing. So fast a quench leaves more disorder than a real glass has, and the composition may really crystallise or unmix. VASP then calculated the cells in r²SCAN+rVV10 at one k-point, without spin. A cell counts as relaxed if no force is over 0.15 eV/Å. A learned potential proposes how the ions follow a strain or a field, and directions in which it slides are pinned. That can leave one cell's modulus a fifth too high. The moduli are Voigt's averages, an upper bound. Neighbours are counted within 1.32 times the cation's usual distance to its three nearest anions, and their means are over the cations. The mean bond length averages each kind of bond's median. The formation energy is from the elements' crystals and molecules, whose runs had their own cutoff and k-meshes, with no correction. The electrons' responses are plain r²SCAN's. The spectrum is of independent electrons on a finer mesh, with the empty bands raised by HSE06's shift. Tauc's line is fitted where α is 30,000 to 200,000 per cm, and no gap is given where it ends well below the cells' lowest transitions. The index is at 633 nm, from ε∞ in a finite field, with that spectrum's dispersion.", "check_against_measurements": {"summary": "Against measurements on dense films and bulk glasses of oxides and oxynitrides, this method's mean error, and its root-mean-square error in a change, were: density 1% low and 5% (45 cases); Young's modulus 18% low and 21% (29 cases); index 1% high and 3% (34 cases); dielectric constant κ 3% low and 37% (76 cases); Tauc gap 13% low and 23% (31 cases, and 1 with no value). Over amorphous materials of all sorts, they were 1% high and 2% for 50 bond lengths, and 1% high and 13% for 53 coordination numbers. No formation energy or thermal conductivity was compared.", "properties": {"density": {"bar": "met", "least_change_taken_as_resolved": "12%"}, "Young's modulus": {"bar": "missed, with an error in a change of 21% (23% among films), against a bar of 11% and 64% for predicting no change", "least_change_taken_as_resolved": "26%"}, "refractive index": {"bar": "missed, with an error in a change of 4.1% among films, against a bar of 3.5% and 19% for predicting no change", "least_change_taken_as_resolved": "7%"}, "dielectric constant κ": {"bar": "missed, with an error in a change of 37% (45% among films), against a bar of 15% and 90% for predicting no change", "least_change_taken_as_resolved": "45%"}, "Tauc gap": {"bar": "missed, with an error in a change of 23%, against a bar of 9% and 39% for predicting no change", "least_change_taken_as_resolved": "26%"}, "mean bond length": {"bar": "missed, with an error in a change of 2.7% among films, against a bar of 2% and 22% for predicting no change", "least_change_taken_as_resolved": "4%"}, "mean coordination number": {"bar": "missed, with an error in a change of 13% (15% among films), against a bar of 10% and 69% for predicting no change", "least_change_taken_as_resolved": "17%"}}}, "caution": "Some of these results are doubtful; see the notes after them.", "atoms_in_the_cell": {"B": 5, "N": 39, "O": 19, "Si": 28, "Zr": 7}, "density_g_per_cm3": 3.436, "youngs_modulus_gpa": 165.158, "mean_coordination": 4.15, "mean_bond_length_angstrom": 1.803, "formation_energy_ev_per_atom": -1.732, "static_dielectric_constant": 10.316, "refractive_index": 2.049, "tauc_gap_ev": 3.271, "bulk_modulus_gpa": 111.808, "shear_modulus_gpa": 65.863, "electronic_dielectric_constant": 4.03, "hse06_gap_between_levels_at_gamma_ev": 3.265, "failures": [], "structure_from_the_learned_potential": {"cubic_cell_side_angstrom": 10.424, "positions_angstrom": {"B": [[7.239, 3.678, 8.573], [7.371, 10.305, 2.962], [1.04, 0.518, 5.841], [2.488, 8.162, 5.832], [8.043, 1.676, 7.291]], "N": [[6.019, 7.159, 4.073], [5.266, 1.935, 10.079], [4.204, 8.013, 8.113], [3.627, 0.572, 8.016], [8.694, 10.276, 2.446], [8.136, 2.628, 8.367], [5.872, 9.489, 6.892], [7.117, 1.489, 6.251], [7.274, 9.599, 4.234], [8.808, 8.375, 0.322], [2.537, 0.06, 2.959], [4.566, 2.714, 6.48], [1.385, 7.927, 6.801], [2.729, 0.83, 0.267], [8.696, 7.332, 3.087], [4.067, 2.488, 2.336], [6.318, 0.581, 2.116], [4.81, 0.792, 4.49], [2.627, 4.932, 2.977], [2.641, 6.959, 5.037], [10.327, 6.08, 5.081], [1.292, 2.483, 2.225], [3.419, 9.245, 5.714], [3.691, 7.585, 2.425], [7.746, 7.465, 5.946], [1.097, 7.476, 2.932], [8.148, 0.766, 10.378], [10.366, 5.11, 2.363], [7.687, 4.81, 4.55], [5.357, 9.874, 10.039], [3.923, 4.477, 0.472], [0.362, 10.278, 1.088], [9.325, 3.57, 0.093], [6.699, 4.116, 9.845], [5.157, 5.416, 5.819], [8.262, 5.861, 0.785], [2.28, 1.244, 5.535], [6.229, 2.734, 4.058], [5.301, 5.248, 2.765]], "O": [[6.943, 7.816, 8.888], [1.729, 6.94, 0.207], [6.781, 4.294, 7.397], [1.978, 5.22, 6.852], [8.914, 0.646, 7.43], [4.788, 7.066, 10.35], [2.028, 2.78, 7.699], [9.266, 6.343, 8.754], [9.123, 2.481, 3.759], [0.895, 0.076, 7.111], [4.437, 4.416, 8.483], [0.131, 0.14, 4.912], [6.465, 7.775, 1.64], [1.286, 9.413, 9.263], [7.434, 3.505, 2.021], [1.332, 4.746, 9.236], [10.07, 4.178, 7.142], [9.418, 8.74, 8.046], [0.2, 1.528, 9.419]], "Si": [[5.352, 1.624, 3.081], [5.718, 1.884, 5.479], [6.035, 5.366, 4.346], [1.306, 6.398, 5.967], [0.6, 9.084, 7.802], [8.572, 7.771, 9.12], [1.207, 4.086, 2.61], [3.108, 1.864, 6.93], [6.419, 0.716, 0.351], [5.062, 3.658, 9.937], [7.765, 3.345, 3.617], [4.147, 0.691, 9.661], [1.138, 4.126, 7.736], [5.147, 4.229, 6.983], [5.4, 8.25, 9.39], [4.04, 4.242, 2.162], [9.096, 2.086, 9.675], [7.855, 4.259, 0.67], [3.251, 0.176, 4.547], [8.036, 7.323, 1.482], [9.095, 9.996, 0.851], [10.159, 6.49, 3.393], [5.279, 7.014, 2.491], [2.606, 6.67, 3.362], [7.586, 7.923, 4.258], [1.145, 0.416, 10.111], [2.692, 1.496, 1.953], [4.227, 9.561, 7.268]], "Zr": [[7.762, 9.845, 6.311], [10.236, 5.444, 0.094], [1.979, 8.649, 1.595], [8.685, 5.461, 6.254], [10.304, 0.971, 3.112], [3.207, 6.079, 9.622], [5.555, 7.54, 6.152]]}}, "structure_relaxed_by_dft": {"cubic_cell_side_angstrom": 10.403, "positions_angstrom": {"B": [[7.209, 3.694, 8.554], [7.389, 10.295, 2.939], [1.016, 0.508, 5.809], [2.432, 8.116, 5.808], [8.046, 1.741, 7.231]], "N": [[6.033, 7.181, 4.221], [5.25, 1.933, 10.033], [4.218, 7.98, 8.095], [3.658, 0.521, 7.94], [8.699, 10.283, 2.405], [8.125, 2.664, 8.331], [5.827, 9.388, 6.671], [7.003, 1.463, 6.323], [7.334, 9.614, 4.221], [8.714, 8.37, 0.293], [2.49, 0.098, 2.922], [4.498, 2.708, 6.447], [1.355, 7.83, 6.825], [2.734, 0.835, 0.224], [8.684, 7.311, 3.096], [4.075, 2.495, 2.319], [6.307, 0.573, 2.095], [4.755, 0.78, 4.47], [2.615, 4.921, 2.966], [2.608, 6.908, 5.035], [10.349, 5.963, 5.051], [1.289, 2.493, 2.161], [3.253, 9.259, 5.669], [3.686, 7.614, 2.468], [7.91, 7.468, 5.981], [1.088, 7.465, 2.921], [8.124, 0.772, 10.308], [10.337, 5.108, 2.335], [7.652, 4.798, 4.59], [5.368, 9.86, 9.987], [3.919, 4.485, 0.49], [0.366, 10.236, 1.05], [9.302, 3.58, 0.089], [6.675, 4.12, 9.829], [5.06, 5.416, 5.83], [8.233, 5.877, 0.756], [2.219, 1.293, 5.493], [6.239, 2.676, 4.064], [5.273, 5.286, 2.829]], "O": [[6.88, 7.738, 8.766], [1.719, 6.923, 0.202], [6.715, 4.308, 7.386], [2.025, 5.158, 6.895], [9.012, 0.786, 7.224], [4.777, 7.05, 10.356], [2.045, 2.716, 7.769], [9.235, 6.334, 8.679], [9.115, 2.491, 3.763], [0.924, 0.02, 7.063], [4.397, 4.402, 8.478], [0.121, 0.107, 4.862], [6.442, 7.781, 1.728], [1.308, 9.377, 9.226], [7.403, 3.539, 2.039], [1.335, 4.703, 9.271], [10.097, 4.13, 7.153], [9.374, 8.796, 8.072], [0.19, 1.514, 9.38]], "Si": [[5.339, 1.604, 3.071], [5.658, 1.864, 5.473], [6.002, 5.393, 4.407], [1.33, 6.309, 5.974], [0.601, 9.029, 7.779], [8.534, 7.755, 9.075], [1.2, 4.085, 2.573], [3.078, 1.829, 6.902], [6.406, 0.731, 0.332], [5.038, 3.662, 9.928], [7.743, 3.357, 3.636], [4.146, 0.682, 9.585], [1.174, 4.069, 7.776], [5.074, 4.21, 6.961], [5.352, 8.235, 9.403], [4.045, 4.258, 2.179], [9.079, 2.106, 9.641], [7.831, 4.265, 0.678], [3.183, 0.184, 4.518], [8.0, 7.316, 1.503], [9.075, 9.989, 0.809], [10.147, 6.464, 3.393], [5.271, 7.058, 2.635], [2.6, 6.652, 3.37], [7.602, 7.92, 4.294], [1.154, 0.406, 10.062], [2.694, 1.517, 1.906], [4.198, 9.479, 7.134]], "Zr": [[7.791, 9.901, 6.246], [10.216, 5.452, 0.1], [1.985, 8.641, 1.617], [8.748, 5.415, 6.258], [10.301, 0.99, 3.081], [3.195, 6.07, 9.588], [5.85, 7.363, 6.522]]}}, "notes_on_the_results": {"known_limit": "Over the 6 cells of amorphous Si₇₀Zr₁₈B₁₂ oxynitride with 68% N, 2 of the 29 B atoms have only two neighbours. The learned potential's fast quench often leaves such atoms, so boron's coordination here, and the properties that depend on it, needn't be a real glass's."}, "run_times": ["melt and quench on the learned potential PET-MAD-S 1.6 (with VASP's single points, to correct its pressure), 6 runs (98 to 103 atoms): 6,443 to 6,654 s each on 4 vCPUs (AMD EPYC).", "r²SCAN+rVV10 relaxation in VASP, 6 runs (98 to 103 atoms): 256 to 474 s each on 16 vCPUs (AMD EPYC, Intel Xeon).", "r²SCAN response to a field in VASP, 4 runs (98 to 103 atoms): 1,259 to 1,811 s each on 16 vCPUs (AMD EPYC).", "r²SCAN+rVV10 force constants in VASP, 4 runs (98 to 103 atoms): 451 to 844 s each on 16 vCPUs (AMD EPYC).", "r²SCAN+rVV10 elastic constants in VASP, 6 runs (98 to 103 atoms): 709 to 1,023 s each on 16 vCPUs (AMD EPYC).", "HSE06 levels in VASP, 4 runs (98 to 103 atoms): 119 to 169 s each on 16 vCPUs (AMD EPYC, Intel Xeon).", "r²SCAN optical spectrum in VASP, 4 runs (98 to 103 atoms): 558 to 1,055 s each on 16 vCPUs (AMD EPYC)."]}